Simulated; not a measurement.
{"formula": "SrCuAs", "space_group": "P6_3/mmc", "property": "point defect", "of": {"defect": "Mg on Cu's site"}, "method": {"name": "r²SCAN supercell at one k-point, searched from several starting structures in PBEsol, corrected for its size, and set against HSE06's band edges", "program": "VASP 6.6.1, with our DFT code for the band edges and the permittivity, and pydefect 0.10.1 for the correction", "known_error": "Twenty donors' levels were 0.15 eV from measured ones on average, but the seven deeper than 0.1 eV were 0.4 off and the worst 1.4; formation energies were 0.5 eV off for Schottky and Frenkel pairs, nearly all in halides, and a like calculation of neutral oxygen vacancies was 0.8 eV off."}, "notes": ["Charges from +1 to −1 were calculated, in a supercell of 48 atoms whose images lie 11.2 Å apart. There, at one mean-value k-point, away from Γ, VASP relaxed ten defect structures with PBEsol, and then, with r²SCAN, the best at each charge that the defect held. A relaxation stops, often at its first step in the second functional, once it is predicted to gain under 4 meV more in the first or 8 meV in the second, and that gain is counted. One that runs out of steps may have up to 50 meV left. The size correction (after Kumagai and Oba) uses a static permittivity of 16.5 to 19.2 by axis.", "Only the nearest neighbours are listed, so longer bonds may be left out."], "caution": "Some of these results are doubtful; see the notes after them.", "values": {"host_band_gap_eV": 0.54, "stable_charges": [1, 0], "transition_levels": [{"charges": "+1/0", "above_valence_band_eV": 0.51, "below_conduction_band_eV": 0.03, "kind": "shallow donor"}], "formation_energy_with_fermi_level_at_valence_band_top_eV": {"+1": 1.03, "0": 1.53}, "formation_energy_with_fermi_level_in_mid_gap_eV": 1.29, "growth_for_these_energies": {"favours_the_defect": "most", "chemical_potentials_from_elements_at_0_K_eV": {"Mg": -0.72, "Cu": 0.0}, "in_equilibrium_with": ["elemental Cu", "solid Sr₂MgAs₂ from OQMD"]}}, "structure": {"cell": {"a": 4.248, "c": 8.566}, "sites": [["Sr", "2a", 0, 0, 0], ["Cu", "2c", "1/3", "2/3", 0.25], ["As", "2d", "1/3", "2/3", 0.75]], "relaxed_in": "r²SCAN", "starting_structure": "a calculated one from the Materials Project"}, "ground_state": {"method": "r²SCAN", "program": "our DFT code", "energy_above_hull_meV_per_atom": 0, "magnetic_order": "none"}, "notes_on_the_results": {"notes": ["Aligned by the mean electrostatic potential, HSE06's valence-band top lies 0.31 eV below r²SCAN's, and its conduction-band bottom 0.13 eV above r²SCAN's, whose gap is 0.10 eV with the supercell's settings. Unless it is said below, a deep level stays put while those edges move, so its depth changes by that edge's shift.", "The level (+1/0) is shallow: no deeper state of its electron was found by a search that began in PBEsol, and a hydrogen-like model with a calculated band mass of 0.68 free-electron masses binds it by roughly 0.028 eV.", "At a charge of +1, it has 3 As at 2.51 Å, where Cu had 3 As at 2.45 Å.", "At a charge of −1 the extra electrons spread widely from each of the search's usual starting structures that settled in PBEsol, whose conduction band lies too low. So four distorted starting structures were relaxed again at a k-point where that band lies 0.17 eV higher. None gave a settled structure with those electrons localised in the gap. A DX centre isn't ruled out.", "The remaining notes are on the crystal's structure and ground state.", "In r²SCAN, a gap as narrow as this crystal's is often half the real one, or less."]}, "run_times": {"this_property": ["Our DFT code, r²SCAN single point (6 atoms, 81 k-points): 6 s on 4 vCPUs (AMD EPYC).", "Our DFT code, HSE06 single point with band energies, 2 runs (6 atoms, 196 k-points): 44 s (bands at 3 k-points) and 57 s (bands at 1 k-point) on 16 vCPUs (AMD EPYC).", "Our DFT code, r²SCAN single point with band energies (6 atoms, 196 k-points, bands at 4 k-points): 8 s on 4 vCPUs (AMD EPYC).", "Our DFT code, r²SCAN DFPT Γ-point phonons, permittivity and Born charges with their ground state (6 atoms, 405 k-points, further k-points of its own for the field's response): 66 s on 16 vCPUs (AMD EPYC).", "pydefect, finite-size charge corrections, 9 runs: 2 to 3 s each on 4 vCPUs, summing to 19 s.", "Its runs, timed or not, include those on the perfect crystal, and any on an element, but not those behind its hull of competing phases."]}}